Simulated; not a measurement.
{"formula": "SrCuBi", "space_group": "P6_3/mmc", "property": "electric field gradients and quadrupole couplings", "method": {"name": "r²SCAN+rVV10", "program": "dft", "known_error": "In our tests on 74 crystals, 83 quadrupole couplings of various elements lay typically 10% from the measured ones, and within 25% four times in five, though small ones can be far off."}, "notes": ["The gradients are for atoms at rest. Vzz is the tensor's principal value of largest size. A coupling is the size of eQVzz/h, for the isotope's tabulated quadrupole moment Q (Stone, IAEA, INDC(NDS)-0833, 2021, and for Bi arXiv:2503.19488). The gradients are calculated with harder PAW data than usual, which can change the gradients at elements other than Bi by about a tenth.", "Spin–orbit coupling is left out, which can move the gradients at and beside Bi. In our tests it moved some heavy elements' by next to nothing, and Bi's in Bi₂Se₃ by over half."], "caution": "Some of these results are doubtful; see the notes after them.", "values": {"sites": {"Sr": {"Vzz_1e21_V_per_m2": -0.48, "asymmetry": 0.0, "isotope": "87Sr", "quadrupole_coupling_size_MHz": 3.54, "highest_NQR_line_MHz": 0.59}, "Cu": {"Vzz_1e21_V_per_m2": 6.91, "asymmetry": 0.0, "isotope": "63Cu", "quadrupole_coupling_size_MHz": 36.8, "highest_NQR_line_MHz": 18.4}, "Bi": {"Vzz_1e21_V_per_m2": -17.1, "asymmetry": 0.0, "Vzz_axis": "along c", "isotope": "209Bi", "quadrupole_coupling_size_MHz": 174, "highest_NQR_line_MHz": 29.0}}}, "structure": {"cell": {"a": 4.61, "c": 8.85}, "sites": [["Sr", "2a", 0, 0, 0], ["Cu", "2c", "1/3", "2/3", 0.25], ["Bi", "2d", "1/3", "2/3", 0.75]], "relaxed_in": "r²SCAN+rVV10", "starting_structure": "a calculated one from the Materials Project"}, "ground_state": {"method": "r²SCAN+rVV10", "program": "dft", "energy_above_hull_meV_per_atom": 40, "magnetic_order": "none"}, "notes_on_the_results": {"notes": ["By Löwdin's projections, Bi's p orbital along the axis of Vzz holds 1.42 electrons, and the two across it 1.32 each on average. These counts move charge from anions to cations, so they compare only between sites with like neighbours, and to about 0.03 electron. In our tests an imbalance of under 0.2 electron followed the gradient poorly.", "At Sr and Cu, a coarser mesh of k-points may change the gradient by up to a quarter, or by 0.04 × 10²¹ V/m² where it is small.", "The remaining notes are on the crystal's structure and ground state.", "The ground state's bands, in r²SCAN+rVV10, touch or overlap only slightly, and that functional can close a real gap.", "Spin–orbit coupling takes the ground state's density of states at the Fermi level from 0.01 to 0.10 per eV per atom."]}, "run_times": {"this_property": ["r²SCAN+rVV10 single point with electric field gradients (6 atoms, 3,240 k-points, 800 eV cutoff): 26 s on 16 vCPUs (AMD EPYC).", "r²SCAN+rVV10 single point with electric field gradients (6 atoms, 1,568 k-points, 800 eV cutoff): 42 s on 4 vCPUs (AMD EPYC).", "r²SCAN+rVV10 single point (6 atoms, 726 k-points): 19 s on 4 vCPUs (AMD EPYC).", "Together these used 11 vCPU-minutes."]}}